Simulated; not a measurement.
{"formula": "CuAg4Ga7", "space_group": "P-3m1", "property": "electric field gradients and quadrupole couplings", "method": {"name": "r²SCAN", "program": "dft", "known_error": "In our tests on 74 crystals, 83 quadrupole couplings of various elements lay typically 10% from the measured ones, and within 25% four times in five, though small ones can be far off."}, "notes": ["The gradients are for atoms at rest. Vzz is the tensor's principal value of largest size. A coupling is the size of eQVzz/h, for the isotope's tabulated quadrupole moment Q (Stone, IAEA, INDC(NDS)-0833, 2021). A site's number counts its element's sites in the structure's order."], "values": {"sites": {"Cu": {"Vzz_1e21_V_per_m2": -1.92, "asymmetry": 0.0, "Vzz_axis": "along c", "isotope": "63Cu", "quadrupole_coupling_size_MHz": 10.2, "highest_NQR_line_MHz": 5.12}, "Ag1": {"Vzz_1e21_V_per_m2": -1.18, "asymmetry": 0.0}, "Ag2": {"Vzz_1e21_V_per_m2": -1.59, "asymmetry": 0.0}, "Ga1": {"Vzz_1e21_V_per_m2": -5.39, "asymmetry": 0.0, "isotope": "69Ga", "quadrupole_coupling_size_MHz": 22.3, "highest_NQR_line_MHz": 11.1}, "Ga2": {"Vzz_1e21_V_per_m2": -4.43, "asymmetry": 0.0, "isotope": "69Ga", "quadrupole_coupling_size_MHz": 18.3, "highest_NQR_line_MHz": 9.15}, "Ga3": {"Vzz_1e21_V_per_m2": -4.63, "asymmetry": 0.0, "isotope": "69Ga", "quadrupole_coupling_size_MHz": 19.1, "highest_NQR_line_MHz": 9.56}, "Ga4": {"Vzz_1e21_V_per_m2": -6.36, "asymmetry": 0.0, "isotope": "69Ga", "quadrupole_coupling_size_MHz": 26.3, "highest_NQR_line_MHz": 13.2}}}, "structure": {"cell": {"a": 2.981, "c": 25.776}, "sites": [["Cu", "1a", 0, 0, 0], ["Ag", "2d", "1/3", "2/3", 0.16], ["Ag", "2d", "1/3", "2/3", 0.4142], ["Ga", "1b", 0, 0, 0.5], ["Ga", "2c", 0, 0, 0.2449], ["Ga", "2d", "1/3", "2/3", 0.6707], ["Ga", "2d", "1/3", "2/3", 0.9262]], "relaxed_in": "r²SCAN", "starting_structure": "a calculated one from the Alexandria database"}, "ground_state": {"method": "r²SCAN", "program": "dft", "energy_above_hull_meV_per_atom": 83, "magnetic_order": "none"}, "notes_on_the_results": {"notes": ["By Löwdin's projections, Cu's d orbitals hold 9.72 electrons, and dxy + dx²−y² − (dxz + dyz)/2 − dz² is +0.05, with z along the axis of Vzz. These counts move charge from anions to cations, so they compare only between sites with like neighbours, and to about 0.03 electron. A positive imbalance makes Vzz more positive, but uneven p orbitals, which aren't counted, often outweigh it.", "At Ag1, Ag2, Ga1, Ga2, Ga3 and Ga4, a coarser mesh of k-points may change the gradient by up to a quarter, or by 0.04 × 10²¹ V/m² where it is small."]}, "run_times": {"this_property": ["r²SCAN single point with electric field gradients (12 atoms, 882 k-points): 17 s on 16 vCPUs (Intel Xeon).", "r²SCAN single point with electric field gradients (12 atoms, 576 k-points): 38 s on 4 vCPUs (Intel Xeon).", "r²SCAN single point (12 atoms, 576 k-points): 47 s on 4 vCPUs (Intel Xeon).", "Together these used 10 vCPU-minutes."]}}